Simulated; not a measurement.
{"material": "amorphous BeO on monolayer MoTe₂", "family": "amorphous insulators on monolayer channels", "design": {"channel": "MoTe2", "host": "Be", "guest": null, "share": 0.2, "nitrogen": 0}, "what": "one periodic stack of amorphous BeO and monolayer MoTe₂, with two interfaces", "formula": "Be104Mo12H8O108Te24", "method": "A stack is periodic, with one perfect trigonal prismatic sheet of 12 formula units between the two faces of a film of the insulator. The film was melted and quenched alone by the learned potential PET-MAD, with every mass set to 25 u, and four hydrogens on each face, which extra anions balance (two H₂O in an oxide). Restraints kept it within 21 Å, the anions apart, and each hydrogen on an anion near its face. That potential, with D3's dispersion, laid the sheet on the film and set the stack's height. Then r²SCAN+rVV10 relaxed its atoms for up to about eight steps at Γ, and r²SCAN at one other k-point lined up the sheet and the film's middle by the potentials at their atoms. The insulator's edges are medians over 6 cells of the glass alone, which PET-MAD quenched and r²SCAN relaxed. They are from PBE0 with 1/ε∞ of exact exchange, in one snapshot of PET-MAD's zero-point and 300 K vibrations. The sheet is cut from the 2H crystal, as r²SCAN+rVV10 relaxes that. Its edges are the free sheet's in HSE06, each moved as spin–orbit coupling moves r²SCAN's. The code is our DFT code, but for the crystal, the spin–orbit shifts and the glass's ε∞, which are VASP's.", "check_against_measurements": {"summary": "This method failed its check, against 20 barriers for holes by photoemission on MoS₂ and WS₂ of one or more layers. A change of insulator was 1.31 eV off (root mean square), where 0.5 was allowed and predicting no change gives 1.28. The values were 1.0 eV off, and the worst, one each of TiO₂ and ZnO, 2.5 eV. Three changes of channel on silica were 0.95 eV off, against 0.57. Six conduction edges by internal photoemission were from 0.4 eV too low to 1.4 eV too high. These figures are from before hydrogen was tethered to the anions in the melt. The channel's gap, which the barrier for electrons subtracts, is unchecked, as are the density, the permittivity and the bonds.", "properties": {}}, "caveats": ["The barriers rest on the dipoles of the film's faces, which the potential and the assumed amount of hydrogen set, and the standard errors leave that out. The potential feels no long-range field, and nothing keeps a film unpolarised. So a stack's barriers are for the film's middle, between faces whose own can differ by 2 eV. An insulator that is grown on a sheet may meet it quite differently, and its screening of the sheet's gap isn't included.", "A stack has a gap if r²SCAN gives it over 0.3 eV at its one k-point. The others are averaged in, and the mean is unsound if they are the majority.", "By our own rule, a cell is partly crystallised if its cations' strongest Bragg peak is over half a perfect crystal's. Glassy ones have 0.15 to 0.4 of it, and some lie between.", "The hybrid's gaps of these glasses can miss those of real films by about 2 eV either way. Silica's is 9.9 eV against a measured 8.9 (Afanas'ev and Stesmans, 2000).", "The quick quench leaves defects in some films, such as molecules of water, or silicon with under four anions."], "this_stack": {"electron_barrier_ev": 3.422, "hole_barrier_ev": 3.541, "r2scan_gap_at_one_k_point_ev": 1.523}, "mean_of_all_stacks": {"electron_barrier_ev": 3.506, "hole_barrier_ev": 3.456, "percent_with_a_gap": 100.0}, "partly_crystallised": false, "strongest_bragg_peak_of_the_cations": 0.133, "closest_pair_across_without_hydrogen": {"atoms": "Te–O", "angstrom": 3.02}, "hydrogens_on_no_anion": 0, "oxygens_with_two_or_more_hydrogens": 1, "quench_ps": 15.3, "structure_from_learned_potential": {"lattice_angstrom": [[12.271, 0.0, 0.0], [-6.135, 10.627, 0.0], [0.0, 0.0, 24.115]], "sites_fractional": [["Mo", 0.1256, 0.6457, 0.0614], ["Te", 0.7924, 0.3135, 0.9897], ["Te", 0.7935, 0.3134, 0.1368], ["Mo", 0.2926, 0.9832, 0.0603], ["Te", 0.9598, 0.6467, 0.9881], ["Te", 0.9621, 0.649, 0.1371], ["Mo", 0.1279, 0.1488, 0.0611], ["Te", 0.7962, 0.816, 0.9877], ["Te", 0.7956, 0.8164, 0.1361], ["Mo", 0.2954, 0.4823, 0.0617], ["Te", 0.9616, 0.1497, 0.9866], ["Te", 0.962, 0.1482, 0.1365], ["Mo", 0.4616, 0.8152, 0.0612], ["Te", 0.1289, 0.4805, 0.9871], ["Te", 0.1288, 0.4819, 0.1364], ["Mo", 0.4623, 0.3173, 0.0607], ["Te", 0.1263, 0.982, 0.9856], ["Te", 0.1287, 0.9833, 0.1362], ["Mo", 0.6288, 0.6494, 0.0618], ["Te", 0.2948, 0.3157, 0.9862], ["Te", 0.2952, 0.3156, 0.1354], ["Mo", 0.7953, 0.9832, 0.0617], ["Te", 0.4616, 0.6478, 0.987], ["Te", 0.4619, 0.6496, 0.1363], ["Mo", 0.6261, 0.1467, 0.062], ["Te", 0.292, 0.8146, 0.9879], ["Te", 0.2918, 0.8147, 0.1331], ["Mo", 0.7942, 0.4823, 0.0632], ["Te", 0.4616, 0.1493, 0.986], ["Te", 0.4585, 0.1489, 0.1341], ["Mo", 0.9628, 0.8161, 0.0621], ["Te", 0.6305, 0.4834, 0.987], ["Te", 0.6273, 0.483, 0.1369], ["Mo", 0.9621, 0.3151, 0.0624], ["Te", 0.6282, 0.9821, 0.987], ["Te", 0.6272, 0.981, 0.1366], ["O", 0.4733, 0.6047, 0.7594], ["O", 0.157, 0.2342, 0.6963], ["Be", 0.2489, 0.2399, 0.8227], ["Be", 0.1608, 0.7006, 0.5616], ["Be", 0.4794, 0.0255, 0.3976], ["O", 0.7227, 0.1619, 0.4973], ["Be", 0.7368, 0.7609, 0.5899], ["O", 0.0528, 0.5974, 0.5078], ["O", 0.6287, 0.1557, 0.5855], ["Be", 0.2027, 0.4318, 0.8137], ["O", 0.9677, 0.8503, 0.6366], ["Be", 0.4245, 0.4511, 0.7817], ["O", 0.5177, 0.2115, 0.5092], ["O", 0.4298, 0.8071, 0.7649], ["O", 0.6349, 0.0534, 0.779], ["Be", 0.9649, 0.0637, 0.2865], ["Be", 0.9843, 0.6305, 0.3906], ["Be", 0.0648, 0.1021, 0.6711], ["Be", 0.7342, 0.5244, 0.7826], ["O", 0.9867, 0.7035, 0.8534], ["Be", 0.4891, 0.0413, 0.5876], ["O", 0.4602, 0.9168, 0.5588], ["O", 0.8486, 0.5822, 0.6246], ["O", 0.5916, 0.541, 0.3156], ["O", 0.8213, 0.2831, 0.8154], ["Be", 0.0248, 0.3346, 0.2903], ["Be", 0.6861, 0.6626, 0.2848], ["Be", 0.8767, 0.7663, 0.7733], ["O", 0.7133, 0.0025, 0.5952], ["Be", 0.0404, 0.8683, 0.6973], ["O", 0.6332, 0.0489, 0.3999], ["Be", 0.1925, 0.354, 0.6653], ["O", 0.2269, 0.8237, 0.5108], ["O", 0.6753, 0.845, 0.7834], ["Be", 0.5485, 0.4117, 0.3421], ["Be", 0.9232, 0.4795, 0.7338], ["O", 0.1146, 0.0945, 0.6012], ["O", 0.5318, 0.7822, 0.5971], ["Be", 0.9266, 0.5479, 0.8417], ["Be", 0.4238, 0.1028, 0.466], ["Be", 0.5093, 0.6075, 0.3132], ["Be", 0.3837, 0.6606, 0.7748], ["Be", 0.7397, 0.1291, 0.5667], ["O", 0.5151, 0.8026, 0.3887], ["O", 0.6212, 0.9507, 0.2997], ["O", 0.9956, 0.2003, 0.304], ["Be", 0.8653, 0.3128, 0.6552], ["O", 0.848, 0.8806, 0.4355], ["O", 0.2825, 0.7129, 0.3278], ["Be", 0.7785, 0.4725, 0.388], ["Be", 0.7801, 0.1474, 0.7995], ["O", 0.7347, 0.6588, 0.7757], ["O", 0.3564, 0.4882, 0.4466], ["Be", 0.5156, 0.6502, 0.5873], ["Be", 0.1251, 0.5219, 0.6889], ["O", 0.0879, 0.0091, 0.7164], ["O", 0.9368, 0.7315, 0.3732], ["O", 0.2411, 0.3492, 0.606], ["Be", 0.3939, 0.1389, 0.5458], ["O", 0.8043, 0.8258, 0.5371], ["O", 0.4597, 0.553, 0.6411], ["Be", 0.5824, 0.5405, 0.6339], ["O", 0.586, 0.2348, 0.8161], ["Be", 0.3831, 0.208, 0.3614], ["O", 0.7696, 0.169, 0.6796], ["O", 0.5499, 0.1314, 0.6884], ["O", 0.2371, 0.4885, 0.6886], ["O", 0.9094, 0.1119, 0.486], ["O", 0.0846, 0.9361, 0.4089], ["O", 0.0392, 0.9861, 0.286], ["Be", 0.6425, 0.2231, 0.5266], ["O", 0.431, 0.361, 0.3897], ["O", 0.9731, 0.3355, 0.4936], ["O", 0.0031, 0.5212, 0.7891], ["O", 0.9796, 0.4248, 0.6868], ["O", 0.593, 0.9236, 0.6938], ["O", 0.4559, 0.9843, 0.4613], ["Be", 0.8159, 0.4588, 0.5954], ["O", 0.4244, 0.9367, 0.3463], ["Be", 0.6364, 0.704, 0.7721], ["Be", 0.585, 0.2623, 0.3776], ["O", 0.9153, 0.3669, 0.2823], ["O", 0.3521, 0.7849, 0.8661], ["O", 0.5528, 0.1105, 0.2573], ["Be", 0.2925, 0.8532, 0.3075], ["Be", 0.3166, 0.624, 0.5299], ["O", 0.0614, 0.3362, 0.8208], ["Be", 0.7553, 0.4814, 0.6736], ["O", 0.3954, 0.999, 0.8095], ["Be", 0.5392, 0.4039, 0.4387], ["O", 0.9171, 0.0506, 0.6602], ["O", 0.2515, 0.5788, 0.8011], ["O", 0.6142, 0.4626, 0.6706], ["Be", 0.8725, 0.9104, 0.6524], ["Be", 0.9025, 0.8717, 0.2767], ["Be", 0.6007, 0.9319, 0.363], ["O", 0.8295, 0.7261, 0.2789], ["Be", 0.0506, 0.954, 0.5863], ["O", 0.1078, 0.1442, 0.816], ["O", 0.8305, 0.9466, 0.2741], ["Be", 0.9692, 0.1819, 0.3683], ["Be", 0.9165, 0.4836, 0.312], ["O", 0.1298, 0.7332, 0.4107], ["O", 0.3985, 0.0901, 0.6037], ["Be", 0.5366, 0.0967, 0.8], ["O", 0.8669, 0.0908, 0.805], ["O", 0.4076, 0.5605, 0.5446], ["Be", 0.3419, 0.853, 0.8047], ["O", 0.9724, 0.4716, 0.8828], ["Be", 0.685, 0.8766, 0.2805], ["Be", 0.6138, 0.0227, 0.4656], ["O", 0.3498, 0.1953, 0.8232], ["Be", 0.2185, 0.0203, 0.7058], ["O", 0.8313, 0.6366, 0.5099], ["Be", 0.591, 0.9028, 0.554], ["Be", 0.6458, 0.8805, 0.6395], ["O", 0.3756, 0.7221, 0.4768], ["O", 0.2726, 0.6763, 0.5763], ["Be", 0.2882, 0.2492, 0.7037], ["O", 0.8857, 0.5216, 0.4289], ["O", 0.0462, 0.8831, 0.5316], ["Be", 0.6637, 0.2124, 0.6471], ["Be", 0.1657, 0.0021, 0.3107], ["O", 0.2414, 0.1246, 0.3481], ["Be", 0.3795, 0.4538, 0.3877], ["Be", 0.0637, 0.0056, 0.792], ["Be", 0.1369, 0.7175, 0.4722], ["Be", 0.7287, 0.8203, 0.4808], ["O", 0.8013, 0.4886, 0.7332], ["O", 0.1876, 0.8824, 0.6956], ["O", 0.6246, 0.9086, 0.4899], ["O", 0.1031, 0.7302, 0.6123], ["O", 0.8219, 0.4133, 0.5364], ["O", 0.1613, 0.2691, 0.5106], ["Be", 0.2874, 0.5798, 0.4441], ["Be", 0.3007, 0.0499, 0.8198], ["O", 0.1864, 0.8868, 0.3193], ["O", 0.5632, 0.4842, 0.4892], ["O", 0.1545, 0.4612, 0.288], ["O", 0.6077, 0.7298, 0.2798], ["Be", 0.6847, 0.581, 0.521], ["Be", 0.7389, 0.1717, 0.3739], ["O", 0.875, 0.2455, 0.592], ["O", 0.1568, 0.9574, 0.8186], ["O", 0.508, 0.2764, 0.3164], ["Be", 0.1188, 0.7611, 0.7372], ["Be", 0.1712, 0.2238, 0.5718], ["Be", 0.1851, 0.9297, 0.511], ["O", 0.2017, 0.5037, 0.4994], ["O", 0.0254, 0.1106, 0.3981], ["Be", 0.5262, 0.4125, 0.7195], ["Be", 0.5878, 0.2197, 0.2966], ["Be", 0.9666, 0.3883, 0.8265], ["O", 0.2952, 0.064, 0.501], ["O", 0.8065, 0.5082, 0.3243], ["O", 0.5924, 0.7007, 0.4693], ["Be", 0.4928, 0.2832, 0.8112], ["Be", 0.103, 0.8149, 0.8232], ["Be", 0.5959, 0.9042, 0.7625], ["Be", 0.0245, 0.2351, 0.5013], ["Be", 0.6392, 0.0757, 0.7091], ["Be", 0.0124, 0.1915, 0.8133], ["Be", 0.9014, 0.7836, 0.5209], ["Be", 0.1276, 0.0727, 0.3895], ["Be", 0.1605, 0.642, 0.3678], ["O", 0.6839, 0.2414, 0.3427], ["Be", 0.4025, 0.799, 0.3607], ["O", 0.3345, 0.1514, 0.6989], ["O", 0.1896, 0.7672, 0.7968], ["O", 0.0328, 0.5861, 0.3367], ["Be", 0.8622, 0.6543, 0.3218], ["Be", 0.525, 0.7802, 0.4545], ["Be", 0.8289, 0.1023, 0.6393], ["O", 0.1505, 0.6555, 0.7099], ["Be", 0.3936, 0.7927, 0.6005], ["O", 0.3882, 0.3906, 0.7159], ["Be", 0.1502, 0.6212, 0.7793], ["Be", 0.2095, 0.778, 0.6605], ["Be", 0.8201, 0.9469, 0.7955], ["Be", 0.9257, 0.0273, 0.4438], ["Be", 0.4911, 0.5633, 0.4851], ["Be", 0.4294, 0.1264, 0.6656], ["Be", 0.3767, 0.8627, 0.5001], ["Be", 0.383, 0.5177, 0.6987], ["O", 0.9153, 0.9007, 0.7944], ["Be", 0.855, 0.1968, 0.4617], ["Be", 0.8838, 0.3286, 0.5415], ["Be", 0.2471, 0.4068, 0.491], ["Be", 0.3534, 0.4744, 0.5963], ["O", 0.6391, 0.3969, 0.4023], ["Be", 0.5077, 0.9719, 0.2847], ["O", 0.3788, 0.8832, 0.2502], ["O", 0.7772, 0.4761, 0.8355], ["O", 0.9867, 0.7591, 0.7424], ["O", 0.8704, 0.2094, 0.3952], ["Be", 0.1115, 0.8395, 0.376], ["O", 0.4584, 0.1481, 0.4016], ["O", 0.5438, 0.4173, 0.7834], ["Be", 0.8861, 0.5418, 0.4939], ["O", 0.1973, 0.5468, 0.3951], ["O", 0.7333, 0.818, 0.6462], ["Be", 0.4458, 0.8496, 0.7014], ["Be", 0.9394, 0.844, 0.4076], ["O", 0.3022, 0.3867, 0.8178], ["Be", 0.0693, 0.4813, 0.492], ["O", 0.6386, 0.6191, 0.5798], ["O", 0.3563, 0.8284, 0.6567], ["Be", 0.2593, 0.5511, 0.3364], ["O", 0.7577, 0.3579, 0.6421], ["Be", 0.9697, 0.7097, 0.6226], ["O", 0.3781, 0.5343, 0.3384], ["Be", 0.7291, 0.3343, 0.8219], ["H", 0.8312, 0.2957, 0.2821], ["H", 0.3682, 0.8041, 0.2379], ["H", 0.4916, 0.0994, 0.2296], ["H", 0.1338, 0.5216, 0.2729], ["H", 0.4323, 0.8081, 0.8825], ["H", 0.3087, 0.6941, 0.857], ["H", 0.9298, 0.7217, 0.8731], ["H", 0.9114, 0.4196, 0.91]]}, "structure_after_r2scan": {"lattice_angstrom": [[12.271, 0.0, 0.0], [-6.135, 10.627, 0.0], [0.0, 0.0, 24.115]], "sites_fractional": [["Mo", 0.0604, 0.5734, 0.0629], ["Te", 0.7313, 0.246, 0.9873], ["Te", 0.7315, 0.2451, 0.1359], ["Mo", 0.2276, 0.9091, 0.062], ["Te", 0.8957, 0.5789, 0.9894], ["Te", 0.895, 0.577, 0.1377], ["Mo", 0.0651, 0.0783, 0.0619], ["Te", 0.7313, 0.7444, 0.9873], ["Te", 0.7304, 0.7455, 0.1368], ["Mo", 0.2327, 0.4109, 0.0634], ["Te", 0.8988, 0.0784, 0.9867], ["Te", 0.8983, 0.0784, 0.1362], ["Mo", 0.396, 0.744, 0.0623], ["Te", 0.0681, 0.4104, 0.9884], ["Te", 0.0638, 0.4085, 0.1373], ["Mo", 0.397, 0.246, 0.0614], ["Te", 0.063, 0.911, 0.9872], ["Te", 0.0638, 0.9119, 0.1375], ["Mo", 0.5642, 0.5784, 0.0622], ["Te", 0.2309, 0.2456, 0.9869], ["Te", 0.2313, 0.2437, 0.1374], ["Mo", 0.7319, 0.9116, 0.0615], ["Te", 0.397, 0.5778, 0.9878], ["Te", 0.3985, 0.5793, 0.1376], ["Mo", 0.5641, 0.0784, 0.0614], ["Te", 0.2247, 0.7397, 0.9887], ["Te", 0.2266, 0.7412, 0.1362], ["Mo", 0.7286, 0.4115, 0.0624], ["Te", 0.3953, 0.0769, 0.9871], ["Te", 0.3955, 0.0779, 0.1344], ["Mo", 0.8973, 0.7461, 0.0631], ["Te", 0.5638, 0.4122, 0.9867], ["Te", 0.5627, 0.4112, 0.1371], ["Mo", 0.8985, 0.2443, 0.0617], ["Te", 0.5639, 0.9108, 0.9879], ["Te", 0.5654, 0.9123, 0.1358], ["O", 0.4833, 0.6173, 0.7608], ["O", 0.1663, 0.2463, 0.6971], ["Be", 0.2587, 0.2522, 0.8239], ["Be", 0.1725, 0.7137, 0.5614], ["Be", 0.4892, 0.0361, 0.3958], ["O", 0.7331, 0.1736, 0.4959], ["Be", 0.7484, 0.7728, 0.59], ["O", 0.0666, 0.6108, 0.5073], ["O", 0.6402, 0.1683, 0.5846], ["Be", 0.2132, 0.444, 0.8145], ["O", 0.9787, 0.8622, 0.637], ["Be", 0.4342, 0.4633, 0.7829], ["O", 0.5285, 0.224, 0.5075], ["O", 0.4398, 0.8192, 0.7655], ["O", 0.6446, 0.0653, 0.7783], ["Be", 0.9738, 0.0736, 0.2858], ["Be", 0.9951, 0.6408, 0.3901], ["Be", 0.075, 0.1136, 0.6723], ["Be", 0.7446, 0.5371, 0.7836], ["O", 0.9998, 0.7134, 0.8572], ["Be", 0.5001, 0.0539, 0.5884], ["O", 0.4716, 0.9303, 0.5587], ["O", 0.8595, 0.594, 0.6261], ["O", 0.6032, 0.5521, 0.315], ["O", 0.831, 0.2958, 0.8118], ["Be", 0.0351, 0.3449, 0.2879], ["Be", 0.6965, 0.6742, 0.2837], ["Be", 0.8872, 0.7787, 0.7742], ["O", 0.7247, 0.0148, 0.595], ["Be", 0.0508, 0.88, 0.6982], ["O", 0.6435, 0.0602, 0.3981], ["Be", 0.203, 0.3663, 0.6661], ["O", 0.2388, 0.837, 0.5102], ["O", 0.6858, 0.8573, 0.7841], ["Be", 0.559, 0.4232, 0.3415], ["Be", 0.9332, 0.4904, 0.736], ["O", 0.1254, 0.1068, 0.602], ["O", 0.5431, 0.7947, 0.5962], ["Be", 0.9348, 0.5575, 0.8442], ["Be", 0.4346, 0.1145, 0.4647], ["Be", 0.52, 0.6174, 0.3119], ["Be", 0.3941, 0.6732, 0.7774], ["Be", 0.7519, 0.1417, 0.5664], ["O", 0.5256, 0.8142, 0.3875], ["O", 0.629, 0.9611, 0.2972], ["O", 0.0046, 0.2103, 0.3028], ["Be", 0.8763, 0.3245, 0.6568], ["O", 0.8603, 0.8927, 0.4354], ["O", 0.2919, 0.7234, 0.3261], ["Be", 0.7895, 0.4826, 0.3879], ["Be", 0.7907, 0.1598, 0.7969], ["O", 0.7452, 0.6711, 0.7766], ["O", 0.369, 0.5003, 0.4465], ["Be", 0.5269, 0.6625, 0.5869], ["Be", 0.1357, 0.5338, 0.691], ["O", 0.0986, 0.0205, 0.7168], ["O", 0.9463, 0.7412, 0.3729], ["O", 0.2532, 0.3616, 0.6069], ["Be", 0.4047, 0.1516, 0.5443], ["O", 0.8156, 0.838, 0.5372], ["O", 0.4717, 0.5677, 0.6418], ["Be", 0.5942, 0.5543, 0.6346], ["O", 0.5959, 0.2475, 0.8148], ["Be", 0.3934, 0.2181, 0.3602], ["O", 0.7798, 0.1796, 0.6797], ["O", 0.5584, 0.1397, 0.6865], ["O", 0.2481, 0.5013, 0.6891], ["O", 0.9212, 0.1241, 0.4854], ["O", 0.096, 0.9471, 0.4078], ["O", 0.0484, 0.9967, 0.2859], ["Be", 0.6509, 0.231, 0.5252], ["O", 0.4429, 0.3724, 0.3898], ["O", 0.9847, 0.348, 0.4937], ["O", 0.0137, 0.5341, 0.7915], ["O", 0.9896, 0.4358, 0.6888], ["O", 0.6027, 0.9336, 0.6937], ["O", 0.4668, 0.9963, 0.4601], ["Be", 0.8277, 0.4714, 0.5965], ["O", 0.4341, 0.9465, 0.3446], ["Be", 0.6466, 0.716, 0.7733], ["Be", 0.5953, 0.2726, 0.3753], ["O", 0.9264, 0.3786, 0.28], ["O", 0.3689, 0.8107, 0.869], ["O", 0.5555, 0.1199, 0.2555], ["Be", 0.3011, 0.8621, 0.3055], ["Be", 0.3288, 0.6367, 0.5292], ["O", 0.0715, 0.3479, 0.8203], ["Be", 0.7654, 0.4926, 0.6748], ["O", 0.4055, 0.0126, 0.8078], ["Be", 0.551, 0.4129, 0.4391], ["O", 0.9268, 0.0609, 0.6612], ["O", 0.2617, 0.5909, 0.8028], ["O", 0.6242, 0.4746, 0.6713], ["Be", 0.8825, 0.921, 0.6534], ["Be", 0.9119, 0.882, 0.2764], ["Be", 0.6087, 0.9434, 0.3607], ["O", 0.8399, 0.7365, 0.2781], ["Be", 0.0622, 0.9667, 0.5871], ["O", 0.118, 0.1564, 0.8159], ["O", 0.8389, 0.9556, 0.2748], ["Be", 0.9788, 0.1921, 0.3671], ["Be", 0.9268, 0.4936, 0.3106], ["O", 0.1417, 0.7449, 0.4097], ["O", 0.4094, 0.1042, 0.6026], ["Be", 0.5469, 0.1095, 0.7992], ["O", 0.8775, 0.1034, 0.8029], ["O", 0.4186, 0.5719, 0.5448], ["Be", 0.3531, 0.8669, 0.805], ["O", 0.9694, 0.4705, 0.885], ["Be", 0.693, 0.8863, 0.2791], ["Be", 0.6246, 0.0345, 0.4641], ["O", 0.3595, 0.2076, 0.8238], ["Be", 0.2289, 0.032, 0.7067], ["O", 0.844, 0.6499, 0.5101], ["Be", 0.6025, 0.9157, 0.5533], ["Be", 0.656, 0.8915, 0.6394], ["O", 0.3873, 0.7339, 0.4759], ["O", 0.2845, 0.6891, 0.5755], ["Be", 0.2977, 0.2612, 0.7047], ["O", 0.897, 0.5327, 0.429], ["O", 0.0583, 0.8964, 0.5321], ["Be", 0.6741, 0.2239, 0.6465], ["Be", 0.1755, 0.0124, 0.3092], ["O", 0.252, 0.1355, 0.3464], ["Be", 0.3913, 0.4648, 0.3877], ["Be", 0.0737, 0.0168, 0.7949], ["Be", 0.1506, 0.7302, 0.4714], ["Be", 0.7415, 0.8313, 0.4803], ["O", 0.8107, 0.4984, 0.7345], ["O", 0.1987, 0.8941, 0.6966], ["O", 0.6349, 0.9212, 0.4892], ["O", 0.1141, 0.7414, 0.6126], ["O", 0.8378, 0.4294, 0.5375], ["O", 0.1726, 0.2816, 0.5113], ["Be", 0.3, 0.5923, 0.4434], ["Be", 0.3112, 0.0626, 0.8206], ["O", 0.1961, 0.897, 0.3178], ["O", 0.5759, 0.4959, 0.4892], ["O", 0.1664, 0.47, 0.2871], ["O", 0.6164, 0.7395, 0.279], ["Be", 0.6971, 0.593, 0.5211], ["Be", 0.7496, 0.1828, 0.372], ["O", 0.8866, 0.258, 0.5919], ["O", 0.167, 0.9687, 0.8212], ["O", 0.5193, 0.2887, 0.3157], ["Be", 0.1285, 0.7731, 0.7389], ["Be", 0.1828, 0.2361, 0.5726], ["Be", 0.1961, 0.9423, 0.5103], ["O", 0.214, 0.5159, 0.4989], ["O", 0.0361, 0.1217, 0.3971], ["Be", 0.5356, 0.4245, 0.7202], ["Be", 0.5982, 0.2318, 0.294], ["Be", 0.9753, 0.3977, 0.8265], ["O", 0.3061, 0.0762, 0.4996], ["O", 0.8173, 0.5187, 0.3242], ["O", 0.6046, 0.7131, 0.4689], ["Be", 0.5022, 0.2956, 0.8117], ["Be", 0.1163, 0.8269, 0.8277], ["Be", 0.6062, 0.9158, 0.763], ["Be", 0.0356, 0.2475, 0.5018], ["Be", 0.6483, 0.0858, 0.7084], ["Be", 0.0227, 0.2037, 0.812], ["Be", 0.9138, 0.7969, 0.5211], ["Be", 0.138, 0.0833, 0.3879], ["Be", 0.1713, 0.6518, 0.3664], ["O", 0.6939, 0.2513, 0.3401], ["Be", 0.412, 0.8085, 0.3591], ["O", 0.3446, 0.1634, 0.6989], ["O", 0.2004, 0.7797, 0.7985], ["O", 0.0424, 0.5946, 0.3367], ["Be", 0.8714, 0.6645, 0.3213], ["Be", 0.5369, 0.7924, 0.4534], ["Be", 0.8397, 0.1128, 0.6399], ["O", 0.1604, 0.6673, 0.7115], ["Be", 0.4047, 0.8053, 0.6002], ["O", 0.3979, 0.403, 0.7163], ["Be", 0.161, 0.6333, 0.782], ["Be", 0.2194, 0.7884, 0.6615], ["Be", 0.8307, 0.9592, 0.7957], ["Be", 0.9383, 0.0395, 0.4436], ["Be", 0.504, 0.5752, 0.4846], ["Be", 0.4382, 0.138, 0.665], ["Be", 0.3883, 0.8761, 0.4997], ["Be", 0.3941, 0.5313, 0.6995], ["O", 0.9255, 0.9123, 0.7962], ["Be", 0.866, 0.2083, 0.461], ["Be", 0.8978, 0.3435, 0.5422], ["Be", 0.2596, 0.419, 0.4914], ["Be", 0.3638, 0.4885, 0.5973], ["O", 0.6504, 0.4054, 0.4025], ["Be", 0.5154, 0.9817, 0.2814], ["O", 0.3844, 0.8927, 0.2476], ["O", 0.786, 0.4877, 0.8364], ["O", 0.9957, 0.7704, 0.7427], ["O", 0.8804, 0.2199, 0.3945], ["Be", 0.1235, 0.8508, 0.3749], ["O", 0.4682, 0.1584, 0.3999], ["O", 0.553, 0.4297, 0.7842], ["Be", 0.8986, 0.5548, 0.4941], ["O", 0.2101, 0.5587, 0.3943], ["O", 0.7433, 0.8286, 0.6465], ["Be", 0.4556, 0.8597, 0.7018], ["Be", 0.9507, 0.8548, 0.4067], ["O", 0.3125, 0.3991, 0.819], ["Be", 0.0816, 0.4937, 0.492], ["O", 0.6498, 0.6311, 0.5798], ["O", 0.3663, 0.8385, 0.6568], ["Be", 0.2697, 0.5589, 0.3355], ["O", 0.7683, 0.3693, 0.6429], ["Be", 0.9807, 0.7213, 0.6233], ["O", 0.3896, 0.5444, 0.3381], ["Be", 0.7387, 0.347, 0.82], ["H", 0.8426, 0.307, 0.2772], ["H", 0.3726, 0.8148, 0.2329], ["H", 0.4908, 0.1068, 0.229], ["H", 0.1509, 0.5309, 0.2686], ["H", 0.4469, 0.8418, 0.8896], ["H", 0.3271, 0.7188, 0.867], ["H", 0.9443, 0.7316, 0.8783], ["H", 0.897, 0.4128, 0.9062]]}, "definitions": "The barrier for holes is the channel's valence edge less the insulator's, and that for electrons is the insulator's conduction edge less the channel's. By our own rule, the glass's valence edge passes over one filled level for every 20 anions, which in oxides usually puts it 0.2 to 0.7 eV under the highest, and with nitrogen can put it further. Its conduction edge passes over up to as many empty levels that are spread over fewer than ten atoms.", "run_times": ["r²SCAN and HSE06 on the channel in our DFT code, 2 runs (3 to 12 atoms): 17 to 235 s each on 16 vCPUs (AMD EPYC, Intel Xeon).", "melt, quench and vibrations of the glass with PET-MAD, 6 runs (152 atoms): 3,662 to 5,825 s each on 4 vCPUs (AMD EPYC).", "r²SCAN relaxation of the glass in our DFT code, 6 runs (152 atoms): 61 to 230 s each on 16 vCPUs (AMD EPYC, Intel Xeon).", "levels of the glass in our DFT code, once with HSE06 and twice with dielectric-dependent PBE0, 6 runs (152 atoms): 126 to 235 s each on 16 vCPUs (AMD EPYC, Intel Xeon).", "melt and quench of the film with PET-MAD, 16 runs (220 atoms): 1,526 to 5,645 s each on 4 vCPUs (AMD EPYC, Intel Xeon).", "relaxation of the sheet on the film with PET-MAD and D3, 16 runs (256 atoms): 835 to 1,435 s each on 4 vCPUs (AMD EPYC).", "r²SCAN+rVV10 relaxation of the stack in our DFT code, 16 runs (256 atoms): 81 to 168 s each on 16 vCPUs (AMD EPYC)."]}